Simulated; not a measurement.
{"material": "amorphous SiO₂/largely crystalline HfO₂ with an oxide layer of 75% Ti and 25% Ga", "family": "dipole layers between amorphous silica and largely crystalline hafnia", "design": {"dopant": "Ga", "codopant": "Ti", "share": 75}, "added_cations_1e14_per_cm2": {"Ga": 1.81, "Ti": 5.44}, "method": "Learned potentials made this structure. NEP89 quenched the two films, and PET-MAD relaxed them, and then, with every mass set to 25 u, melted the middle of the stack at 5000 K, held it at 3200 K for 4.5 ps, cooled it to 1400 K in 9 ps and then to 100 K, and relaxed it. r²SCAN at 500 eV (PAW, Γ point, dipole correction) then relaxed it for up to 12 steps, towards 0.12 eV/Å. Atoms tagged 0 stayed where the potentials put them, and those tagged 2 moved as one body. The undoped stacks' and crystalline oxides' values were calculated beforehand in the DFT code, with the same PAW files. A threshold shift is the vacuum step of a blank, which is the same stack with a layer of HfO₂, less this stack's.", "check_against_measurements": "This method missed its check: for six elements, differences between mean shifts were 0.32 V off, where 0.25 was allowed and predicting no change gives 0.44. That supports a large change's direction, and not its size. The other quantities are unchecked. No measured shift was compared for Ga. Measured with Ti alone, in other stacks: about +0.25 V for 1 nm of its oxide (Maeng et al., Applied Physics Letters 96, 082905, 2010).", "limits": "There is no silicon channel, gate metal or fixed charge, and the layer was put at the interface by hand. The potentials have no explicit long-range electrostatics. PET-MAD's energies favour large dipoles more than r²SCAN's do, so it probably exaggerates differences between layers. The slab's free faces can set its gap. The melt's height is fixed by an assumed volume for each oxide, which the added thickness mostly repeats.", "note": "This is one small glass. Its step scatters from glass to glass by 0.6 to 1.2 V, depending on the layer, so only the mean of many is a prediction. A state's shares are as the DFT code divides it among the atoms, and another division would give other shares.", "zero_of_the_shifts": "The blank only adds HfO₂ to HfO₂, which should shift nothing, yet its vacuum step lies 0.26 ± 0.05 V from that of the stack with no layer, for an unknown cause. So the zero of these shifts is unsure by about that much, and those from the blank were mostly more negative than the measured ones.", "threshold_shift_of_all_cells_V": {"mean": 0.003, "standard_error": 0.065, "cells": 126, "mean_from_the_stack_with_no_layer": 0.259}, "r2SCAN": {"vacuum_step_hafnia_less_silica_eV": -0.862, "slab_gap_eV": 3.161, "highest_filled_state_shares": {"O": 0.95, "Si": 0.0, "Hf": 0.03, "Ti": 0.0, "Ga": 0.01}, "lowest_empty_state_shares": {"O": 0.19, "Si": 0.02, "Hf": 0.0, "Ti": 0.79, "Ga": 0.0}, "threshold_shift_V": -0.726, "largest_force_left_eV_per_angstrom": 0.077, "dopants": {"Ga": {"effective_coordination_number": 3.92, "oxygen_bond_angstrom": 1.833, "share_of_its_oxygens_on_Si": 0.0, "share_of_its_oxygens_on_Hf": 0.62}, "Ti": {"effective_coordination_number": 3.95, "oxygen_bond_angstrom": 1.831, "share_of_its_oxygens_on_Si": 0.56, "share_of_its_oxygens_on_Hf": 0.36}}, "Si_O_Si_bridges": 40, "oxygens_on_one_Si": 16, "O_O_bonds": 0}, "structure_from_the_learned_potentials": {"cell_angstrom": [10.5, 10.5, 29.0], "elements": "O Si O O Si O O O O O O O Si Si O O Si Si O O Si O O O O O O Si Si O Si Si O Si Si Si O Si O O O Si Si O O O O O Si Si O O Si Si O O O O O O Si O O O O Si O O O O Si O O O O Hf O O Hf O O O O O O O Hf O O O O O O Hf O O O O Hf O O O Hf Hf O O Hf Hf O O O O O O O O Hf O Hf O Hf Hf O Hf O Hf O Hf O Hf Hf O Hf O O Hf O Hf Hf O O Hf O Hf O O O O Ti Ti Ti O Ti O O O Ga Ga O O O O O Ti O Ti O", "tags": "11101010001001110000010010011111101100010101111100010010000101001011001012222211221111222121212211221211112221111112122212222121211121212221121111111111111111111111111", "positions_angstrom": [[6.836, 4.829, 11.956], [2.338, 8.051, 12.172], [9.892, 0.355, 11.368], [10.174, 3.996, 5.346], [9.05, 5.286, 14.11], [6.128, 1.006, 5.824], [3.77, 2.133, 9.426], [4.032, 7.667, 8.447], [0.287, 7.834, 7.662], [8.171, 8.088, 8.011], [10.271, 5.186, 15.099], [9.475, 1.37, 5.737], [5.433, 10.312, 6.718], [3.752, 3.778, 9.554], [9.968, 8.628, 9.99], [9.396, 8.494, 12.529], [9.619, 8.668, 8.411], [2.504, 10.096, 6.979], [2.319, 4.42, 5.724], [2.261, 8.677, 6.177], [0.765, 8.012, 6.117], [6.794, 6.679, 10.071], [1.303, 0.606, 6.607], [10.314, 9.224, 5.506], [6.378, 8.101, 12.877], [5.412, 8.695, 6.4], [7.575, 3.194, 5.648], [2.355, 3.625, 15.066], [4.992, 7.329, 13.028], [5.166, 4.468, 9.972], [5.889, 5.592, 10.888], [2.179, 3.157, 12.043], [10.04, 4.198, 10.006], [4.936, 7.294, 7.143], [7.197, 3.569, 12.879], [9.851, 3.894, 11.569], [6.409, 2.52, 7.95], [6.594, 1.3, 9.011], [6.242, 6.45, 7.59], [2.674, 4.059, 10.753], [8.523, 5.543, 8.57], [10.297, 9.282, 11.456], [10.264, 0.127, 6.391], [8.129, 1.088, 9.45], [3.071, 1.782, 12.012], [5.971, 2.684, 13.353], [7.989, 6.447, 14.619], [1.691, 7.002, 13.232], [9.132, 2.937, 6.054], [0.816, 5.0, 5.978], [6.099, 10.469, 8.201], [2.567, 7.721, 10.558], [6.217, 2.586, 6.325], [9.75, 4.507, 8.443], [2.239, 3.913, 13.458], [9.269, 3.171, 7.658], [0.504, 5.069, 7.576], [4.152, 6.164, 6.266], [0.719, 6.55, 5.414], [4.187, 9.759, 10.4], [3.755, 4.588, 6.497], [2.425, 5.134, 15.727], [2.544, 9.824, 8.572], [3.454, 4.271, 8.061], [1.324, 9.312, 11.983], [7.463, 6.754, 8.583], [8.083, 3.954, 14.177], [0.57, 2.913, 11.913], [3.888, 0.28, 6.577], [4.923, 3.544, 5.998], [3.318, 8.697, 9.494], [9.679, 10.195, 7.853], [2.343, 0.296, 15.913], [2.823, 2.466, 21.634], [0.097, 2.457, 21.829], [4.227, 7.707, 22.124], [2.855, 0.709, 23.585], [8.107, 0.709, 23.586], [0.352, 4.782, 17.032], [3.839, 9.066, 17.852], [0.091, 5.954, 21.833], [8.101, 4.208, 23.6], [1.542, 1.898, 18.541], [6.937, 4.041, 19.315], [10.012, 0.785, 16.256], [4.208, 6.07, 18.051], [9.474, 4.204, 22.125], [2.851, 4.206, 23.595], [0.416, 0.702, 23.644], [7.431, 0.081, 12.444], [2.814, 5.952, 21.637], [6.082, 8.047, 16.327], [8.064, 5.952, 21.639], [8.135, 5.909, 19.408], [8.073, 2.468, 21.639], [0.097, 9.452, 21.825], [6.319, 9.681, 18.47], [4.051, 7.767, 20.009], [1.564, 2.457, 23.217], [8.103, 7.705, 23.59], [1.649, 4.745, 18.554], [5.662, 7.712, 23.654], [5.464, 7.776, 18.341], [7.105, 10.202, 16.589], [9.055, 0.696, 20.043], [9.352, 4.279, 20.063], [4.227, 4.208, 22.124], [6.815, 2.46, 23.221], [5.343, 9.456, 21.833], [4.497, 2.637, 17.866], [8.79, 9.141, 17.732], [1.175, 2.985, 16.009], [9.35, 7.804, 19.946], [4.034, 4.257, 19.962], [7.399, 1.532, 15.469], [0.412, 7.705, 23.649], [5.392, 4.4, 18.087], [5.667, 0.708, 23.647], [9.479, 7.703, 22.121], [5.66, 4.208, 23.653], [7.984, 9.416, 19.555], [4.232, 0.71, 22.121], [2.851, 7.705, 23.592], [6.811, 5.957, 23.225], [5.348, 2.461, 21.832], [8.422, 2.577, 19.427], [5.34, 5.96, 21.838], [2.7, 9.36, 19.441], [2.821, 9.455, 21.636], [2.796, 5.993, 19.516], [10.476, 8.051, 18.103], [7.667, 1.379, 17.943], [1.563, 9.452, 23.217], [8.03, 9.389, 15.031], [8.073, 9.455, 21.637], [3.182, 2.413, 19.369], [0.409, 4.204, 23.651], [9.484, 0.704, 22.119], [6.813, 9.457, 23.219], [9.386, 3.4, 17.579], [9.603, 5.173, 12.535], [1.559, 5.952, 23.221], [6.869, 7.559, 19.768], [5.526, 2.379, 15.325], [4.767, 6.347, 11.746], [3.18, 8.079, 15.402], [3.786, 8.412, 12.838], [5.128, 6.398, 14.371], [1.132, 0.994, 16.953], [6.452, 6.349, 15.672], [7.846, 9.013, 13.348], [3.768, 0.614, 19.975], [8.274, 1.067, 11.261], [5.925, 4.265, 16.093], [6.753, 6.072, 17.694], [1.119, 9.808, 18.209], [8.777, 2.067, 16.5], [3.752, 9.691, 16.105], [8.45, 2.915, 11.864], [5.249, 0.264, 15.826], [5.995, 1.484, 10.537], [1.539, 7.585, 19.407], [3.633, 2.69, 15.147], [1.991, 6.865, 15.105], [0.838, 7.151, 16.51], [4.198, 1.028, 10.78], [9.564, 6.11, 18.0]]}, "structure_after_r2SCAN": {"cell_angstrom": [10.5, 10.5, 29.0], "elements": "O Si O O Si O O O O O O O Si Si O O Si Si O O Si O O O O O O Si Si O Si Si O Si Si Si O Si O O O Si Si O O O O O Si Si O O Si Si O O O O O O Si O O O O Si O O O O Si O O O O Hf O O Hf O O O O O O O Hf O O O O O O Hf O O O O Hf O O O Hf Hf O O Hf Hf O O O O O O O O Hf O Hf O Hf Hf O Hf O Hf O Hf O Hf Hf O Hf O O Hf O Hf Hf O O Hf O Hf O O O O Ti Ti Ti O Ti O O O Ga Ga O O O O O Ti O Ti O", "tags": "11101010001001110000010010011111101100010101111100010010000101001011001012222211221111222121212211221211112221111112122212222121211121212221121111111111111111111111111", "positions_angstrom": [[6.974, 4.885, 11.903], [2.488, 8.157, 12.127], [10.092, 0.443, 11.217], [10.174, 3.996, 5.346], [9.274, 5.527, 14.023], [6.128, 1.006, 5.824], [3.782, 2.151, 9.42], [4.032, 7.667, 8.447], [0.287, 7.834, 7.662], [8.171, 8.088, 8.011], [10.463, 5.43, 15.048], [9.475, 1.37, 5.737], [5.433, 10.312, 6.718], [3.808, 3.795, 9.542], [10.027, 8.645, 9.973], [9.632, 8.58, 12.503], [9.619, 8.668, 8.411], [2.504, 10.096, 6.979], [2.319, 4.42, 5.724], [2.261, 8.677, 6.177], [0.765, 8.012, 6.117], [6.801, 6.72, 10.06], [1.303, 0.606, 6.607], [10.314, 9.224, 5.506], [6.544, 8.185, 12.712], [5.412, 8.695, 6.4], [7.575, 3.194, 5.648], [2.643, 3.856, 14.986], [5.159, 7.439, 12.95], [5.228, 4.48, 9.96], [5.947, 5.602, 10.886], [2.297, 3.25, 12.036], [10.103, 4.194, 9.985], [4.936, 7.294, 7.143], [7.377, 3.699, 12.908], [9.982, 3.985, 11.567], [6.409, 2.52, 7.95], [6.594, 1.3, 9.011], [6.242, 6.45, 7.59], [2.74, 4.126, 10.724], [8.523, 5.543, 8.57], [10.464, 9.368, 11.376], [10.264, 0.127, 6.391], [8.139, 1.135, 9.438], [3.156, 1.862, 12.03], [6.191, 2.817, 13.443], [8.221, 6.742, 14.437], [1.854, 7.177, 13.245], [9.132, 2.937, 6.054], [0.816, 5.0, 5.978], [6.099, 10.469, 8.201], [2.633, 7.71, 10.544], [6.217, 2.586, 6.325], [9.75, 4.507, 8.443], [2.431, 4.088, 13.393], [9.269, 3.171, 7.658], [0.504, 5.069, 7.576], [4.152, 6.164, 6.266], [0.719, 6.55, 5.414], [4.232, 9.775, 10.352], [3.755, 4.588, 6.497], [2.7, 5.368, 15.639], [2.544, 9.824, 8.572], [3.454, 4.271, 8.061], [1.504, 9.433, 11.876], [7.463, 6.754, 8.583], [8.295, 4.213, 14.14], [0.689, 3.009, 11.954], [3.888, 0.28, 6.577], [4.923, 3.544, 5.998], [3.347, 8.714, 9.48], [9.679, 10.195, 7.853], [2.696, 0.584, 15.774], [3.285, 2.79, 21.507], [0.559, 2.782, 21.702], [4.689, 8.031, 21.997], [3.317, 1.033, 23.458], [8.568, 1.034, 23.458], [0.73, 5.092, 16.926], [4.241, 9.38, 17.754], [0.553, 6.278, 21.706], [8.563, 4.532, 23.473], [2.008, 2.169, 18.412], [7.37, 4.352, 19.254], [10.345, 1.054, 16.188], [4.604, 6.393, 17.93], [9.936, 4.528, 21.997], [3.313, 4.53, 23.468], [0.878, 1.027, 23.517], [7.661, 0.086, 12.326], [3.276, 6.276, 21.51], [6.404, 8.27, 16.218], [8.526, 6.276, 21.512], [8.548, 6.216, 19.316], [8.535, 2.792, 21.512], [0.559, 9.776, 21.698], [6.742, 9.983, 18.338], [4.48, 8.09, 19.892], [2.026, 2.781, 23.089], [8.565, 8.029, 23.462], [2.06, 5.039, 18.451], [6.124, 8.036, 23.527], [5.885, 8.093, 18.262], [7.54, 10.505, 16.48], [9.53, 1.01, 19.916], [9.802, 4.597, 19.94], [4.689, 4.532, 21.997], [7.277, 2.784, 23.094], [5.805, 9.781, 21.705], [4.971, 2.936, 17.703], [9.194, 9.433, 17.6], [1.477, 3.229, 15.938], [9.797, 8.151, 19.828], [4.479, 4.566, 19.819], [7.75, 1.83, 15.408], [0.874, 8.03, 23.522], [5.821, 4.745, 18.049], [6.129, 1.032, 23.52], [9.941, 8.027, 21.994], [6.122, 4.532, 23.526], [8.415, 9.753, 19.432], [4.694, 1.034, 21.993], [3.313, 8.029, 23.464], [7.273, 6.282, 23.097], [5.81, 2.785, 21.704], [8.867, 2.89, 19.324], [5.802, 6.284, 21.711], [3.115, 9.683, 19.33], [3.283, 9.78, 21.509], [3.2, 6.304, 19.39], [10.876, 8.348, 18.007], [8.063, 1.683, 17.872], [2.025, 9.777, 23.089], [8.315, 9.614, 14.89], [8.535, 9.78, 21.51], [3.629, 2.713, 19.235], [0.871, 4.528, 23.523], [9.946, 1.029, 21.992], [7.275, 9.781, 23.091], [9.766, 3.706, 17.488], [9.798, 5.332, 12.446], [2.021, 6.276, 23.093], [7.312, 7.901, 19.677], [5.803, 2.634, 15.474], [4.846, 6.35, 11.776], [3.524, 8.392, 15.312], [3.958, 8.521, 12.732], [5.318, 6.594, 14.343], [1.491, 1.253, 16.852], [6.707, 6.579, 15.574], [8.051, 9.022, 13.281], [4.22, 0.932, 19.837], [8.472, 1.154, 11.22], [6.288, 4.609, 16.046], [7.152, 6.374, 17.656], [1.52, 10.104, 18.089], [9.15, 2.389, 16.403], [4.108, 9.982, 16.015], [8.608, 3.001, 11.907], [5.619, 0.533, 15.804], [5.981, 1.507, 10.52], [1.969, 7.9, 19.278], [3.961, 2.99, 15.084], [2.363, 7.136, 15.049], [1.203, 7.386, 16.423], [4.213, 1.047, 10.772], [9.969, 6.418, 17.922]]}, "run_times": ["melt and quench of 2 cells with the learned potential PET-MAD, 64 runs (167 atoms): 2,525 to 5,817 s each on 4 vCPUs (AMD EPYC, Intel Xeon).", "r²SCAN relaxation, 128 runs (167 atoms): 104 to 1,191 s each on 16 vCPUs (AMD EPYC, Intel Xeon).", "HSE06 single point, 4 runs (167 atoms): 773 to 1,158 s each on 16 vCPUs (Intel Xeon)."]}